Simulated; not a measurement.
{"formula": "Cs2RbGe2Br7", "space_group": "C2/m", "property": "point defect", "of": {"defect": "Ge vacancy"}, "method": {"name": "r²SCAN+rVV10 supercell at one k-point, searched from several starting structures in PBEsol, corrected for its size, and set against HSE06's band edges", "program": "VASP 6.6.1, with our DFT code for the band edges and the permittivity, and pydefect 0.10.1 for the correction", "known_error": "This sort of defect wasn't checked systematically, but donors' levels deeper than 0.1 eV were 0.4 eV from measured ones on average, and anion vacancies' 0.6 eV, and localised holes were up to 0.8 eV too deep; formation energies were 0.5 eV off for Schottky and Frenkel pairs, nearly all in halides, and a like calculation of neutral oxygen vacancies was 0.8 eV off."}, "notes": ["Charges from +2 to −2 were calculated, in a supercell of 48 atoms whose images lie 11.0 Å apart. There, at one mean-value k-point, away from Γ, VASP relaxed 33 defect structures with PBEsol, and then, with r²SCAN+rVV10, the best at each charge that the defect held. A relaxation stops, often at its first step in the second functional, once it is predicted to gain under 4 meV more in the first or 8 meV in the second, and that gain is counted. One that runs out of steps may have up to 50 meV left. The size correction (after Kumagai and Oba) uses a static permittivity of 19 to 29 by axis.", "At a charge of 0 or above, the vacancy's holes can bond the anions around it in many ways. So further starting structures brought those anions together, or moved one towards the empty site. The most promising new structures, if any, were also relaxed in r²SCAN+rVV10, and count where it finds them clearly lower. A still lower one isn't ruled out.", "The remaining notes are on the crystal's structure and ground state.", "The gap of a halide in r²SCAN+rVV10 is typically 25 to 35% too narrow, by our tests."], "caution": "Some of these results are doubtful; see the notes after them.", "structure": {"cell": {"a": 7.816, "b": 7.761, "c": 14.751, "beta": 104.49}, "sites": [["Cs", "4i", 0.179, 0, 0.3608], ["Rb", "2a", 0, 0, 0], ["Ge", "4i", 0.388, 0, 0.8049], ["Br", "2b", 0, 0.5, 0], ["Br", "4i", 0.3012, 0, 0.611], ["Br", "8j", 0.1673, 0.2425, 0.8144]], "relaxed_in": "r²SCAN+rVV10", "starting_structure": "a calculated one from the Alexandria database"}, "values": {"host_band_gap_eV": 1.77, "stable_charges": [0, -1, -2], "further_charges_may_be_stable": true, "transition_levels": [{"charges": "0/-1", "above_valence_band_eV": null, "below_conduction_band_eV": null}, {"charges": "-1/-2", "above_valence_band_eV": 0.38, "below_conduction_band_eV": 1.39, "kind": "hole localised at the defect"}], "formation_energy_with_fermi_level_at_valence_band_top_eV": {"0": null, "-1": 0.82, "-2": 1.2}, "formation_energy_with_fermi_level_in_mid_gap_eV": -0.57, "growth_for_these_energies": {"chemical_potentials_from_elements_at_0_K_eV": {"Ge": 0.0}, "in_equilibrium_with": ["the phases into which the crystal would decompose, in its place", "elemental Ge", "solid CsGeBr₃ from the Materials Project", "solid CsBr from the Materials Project"]}, "unpaired_electrons": {"-1": 1, "-2": 0}}, "ground_state": {"method": "r²SCAN+rVV10", "program": "our DFT code", "energy_above_hull_meV_per_atom": 22, "magnetic_order": "none"}, "notes_on_the_results": {"notes": ["Aligned by the mean electrostatic potential, HSE06's valence-band top lies 0.18 eV below r²SCAN+rVV10's, and its conduction-band bottom 0.19 eV above r²SCAN+rVV10's, whose gap is 1.40 eV with the supercell's settings. Unless it is said below, a deep level stays put while those edges move, so its depth changes by that edge's shift.", "The level (0/−1) isn't given: a further hole may well be held like the one before it, but this method can't show how deeply. At the level (−1/−2) the hole is localised on and around one Ge (one with 6 Br neighbours). Its energy is taken from the orbital that it empties, in the distorted cell with that orbital filled, since r²SCAN would spread it out, and moves with the valence-band top from r²SCAN to HSE06. In our tests holes that spread this far over their neighbours came out 0.2 to 0.3 eV too deep in a cell of the usual size. It isn't known whether the defect can turn positive.", "At a charge of −2, its 6 nearest Br (at first 2.58 to 2.94 Å away) move by up to 0.3 Å outwards and 0.1 Å inwards. At a charge of −1 the defect has the localised hole. 30% of its orbital is on one Ge, with 46% in all on three Br nearby. The Ge's 6 bonds to Br, of 2.64 to 2.90 Å, change by between −0.22 and +0.09 Å.", "By these energies the crystal can't form from Br₂ at 1000 K and 1 bar (−1.08 eV for Br), so, of the growths that its competing phases allow, the one that needs the least of that gas is taken, whether or not it is the best. These energies put the crystal 23 meV per atom above its competing phases of other formulas, which is within the functional's error, so it is taken as level with them, which narrows the chemical potentials' range or fixes them.", "The following capture's numbers are only for information, and aren't settled, since the carrier is loosely trapped, and in GaN such a one's emission came out 0.8 eV too low. At a charge of −1 the defect can capture an electron from the conduction-band bottom, which frees 1.39 eV. The atoms then move, by 5.1 amu^½ Å in mass-weighted distance, and give 0.68 eV to phonons, so the emission peaks at 0.71 eV. Of that relaxation, 0.19 eV is the correction for the cell's size, mostly for the ions' polarisation beyond it. The motion and its forces are only those within the cell. By the forces that set off that motion, the phonons' mean energy is 19 meV, and so the Huang–Rhys factor is 36. That makes the band 0.27 eV wide at half its height in the cold, and 0.45 eV at 300 K. The two states' parabolas cross 0.18 eV up, which is the classical barrier to capture without light. Any error in HSE06's gap passes into these energies.", "These further numbers aren't settled. A state at a charge of 0 isn't counted, since this method can't put a further, loosely held hole on the same footing as the trapped first one. If it is counted, then by r²SCAN+rVV10's own states, at +2, +1, 0, −1 and −2, without the trapped one, (0/−1) lies 0.23 eV inside the valence band.", "These numbers aren't settled, and are only for information. With the Fermi level at the valence-band top, the formation energy came out at 0.81 eV or less at a charge of 0. A bound isn't a run's energy, but that of the next charge with a weakly bound carrier added.", "With the Fermi level less than 1.17 eV below the conduction-band bottom its energy is below zero, so it would form until it had pushed the Fermi level back."]}, "run_times": {"this_property": ["Our DFT code, r²SCAN single point, 2 runs (12 atoms): 13 s (24 k-points) and 27 s (96 k-points) on 4 vCPUs (Intel Xeon).", "Our DFT code, r²SCAN single point with band energies (12 atoms, 24 k-points, bands at 78 k-points): 15 s on 16 vCPUs (Intel Xeon).", "Our DFT code, r²SCAN single point with band energies, 3 runs (12 atoms): from 19 s (48 k-points, bands at 4 k-points) to 24 s (24 k-points, bands at 30 k-points) on 4 vCPUs (Intel Xeon), summing to 66 s.", "Our DFT code, HSE06 single point (12 atoms, 48 k-points): 2.2 min on 32 vCPUs (Intel Xeon).", "Our DFT code, r²SCAN DFPT Γ-point phonons, permittivity and Born charges with their ground state (12 atoms, 72 k-points, 432-point k-mesh for the density and further k-points of its own for the field's response): 6.2 min on 16 vCPUs (Intel Xeon).", "Our DFT code, r²SCAN DFPT Γ-point phonons with their ground state (12 atoms, 243 k-points): 2.9 min on 16 vCPUs (Intel Xeon).", "pydefect, finite-size charge corrections, 31 runs: 2 to 7 s each on 4 vCPUs, summing to 86 s.", "Its runs, timed or not, include those on the perfect crystal, and any on an element, but not those behind its hull of competing phases."]}}